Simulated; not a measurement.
{"formula": "Ca2Ag7", "space_group": "Cmcm", "property": "vacancy", "of": {"defect": "Ag vacancy", "site": ["Ag", "8g", 0.249, 0.9212, 0.25], "charge": 0}, "method": {"name": "r²SCAN supercell, relaxed in a fixed cell", "program": "dft", "known_error": "In 25 pure metals the vacancy's energy was 0.3 eV from the measured one on average and up to 1.1 eV off; no alloy or metallic compound was checked, and of magnetic compounds only two oxides, whose O vacancies were 0.3 and 0.9 eV too high."}, "notes": ["It is in a supercell of 54 atoms that repeats every 9.5 Å.", "In the compound the chemical potential of Ag is at most its element's, and wherever it is lower, the vacancy costs less by as much.", "An element's sites are numbered in the order in which the structure lists them."], "structure": {"cell": {"a": 9.471, "b": 5.522, "c": 14.081}, "sites": [["Ca", "8f", 0, 0.1779, 0.1143], ["Ag", "4c", 0, 0.671, 0.25], ["Ag", "8g", 0.249, 0.9212, 0.25], ["Ag", "16h", 0.165, 0.3301, 0.5764]], "relaxed_in": "r²SCAN", "starting_structure": "a calculated one from the Materials Project"}, "values": {"formation_energy_with_its_atom_put_in_its_element_eV": 0.79, "the_same_with_no_atom_moved_eV": 0.86, "element_as": "fcc Ag (space group Fm-3m)", "change_of_net_moment_muB": 0.0}, "ground_state": {"method": "r²SCAN", "program": "dft", "energy_above_hull_meV_per_atom": 0, "magnetic_order": "none"}, "notes_on_the_results": {"notes": ["Of the sites that DFT relaxed, the cheapest is Ag2. The energy with no atom moved is rough, since it adds the gain by relaxing as found on the relaxation's coarser k-points.", "Relaxing moves the nearest atoms: 8 Ag by 0.03 to 0.13 Å inwards.", "The final run's finer k-points raised the vacancy's energy by 0.10 eV, which is included. A learned potential (PET-OMat) gave DFT its first guesses, and found no other low minimum by pushing the atoms around this vacancy. Also relaxed: Ag3, 0.05 eV higher (its largest move is Ag's 0.18 Å); Ag1, 0.08 eV higher (its largest move is Ag's 0.14 Å)."]}, "run_times": {"this_property": ["The learned potential PET-OMat, relaxations of a supercell with a vacancy (53 atoms, 3 defect positions): 30 s on 16 vCPUs (Intel Xeon).", "r²SCAN relaxation in a fixed cell, 4 runs (18 k-points): from 43 s (53 atoms, 3 steps) to 82 s (54 atoms, 4 steps) on 16 vCPUs (AMD EPYC), summing to 4.4 min.", "r²SCAN single point, 13 runs: from 29 s (53 atoms, 18 k-points) to 4.9 min (53 atoms, 144 k-points) on 16 vCPUs (AMD EPYC), summing to 23 min.", "r²SCAN single point (18 atoms, 54 k-points): 25 s on 4 vCPUs (AMD EPYC).", "Together these used 7.4 vCPU-hours.", "Its runs, timed or not, include those on the perfect crystal, but not any shared ones behind its element's energy."]}}